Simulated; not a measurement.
{"formula": "CrSiS3", "space_group": "R-3", "property": "electronic permittivity and Born charges", "method": {"name": "HSE06 perturbation theory, with the ions held, on the structure from r²SCAN+rVV10, in its magnetic order", "program": "dft", "known_error": "In our tests of HSE06 on 15 magnetic insulators, beside four in which it gave no value or didn't finish, the electronic permittivity was typically 6% from the measured one, and no crystal's mean error was much over 10%, except in two compounds of Eu, whose values were 20 and 51% too high, but no tested crystal was made of layers or chains."}, "notes": ["The indices and the reflectance, at normal incidence, hold well below the gap and above the vibrations, and the polarisability is by Clausius and Mossotti's relation. A single permittivity is a mean over directions, and the single index and the reflectance follow from the mean electronic permittivity. The principal indices are listed lowest first, and the birefringence is their spread.", "Tensors have x along a and y in the plane of a and b, and a Born tensor is that of the atom at its site's listed position, with a row for each direction of the field.", "The structure's stability wasn't tested in HSE06.", "The remaining notes are on the crystal's structure and ground state.", "Without a U, the gap in r²SCAN+rVV10 of a compound with moments on an open d shell can be several times too narrow.", "r²SCAN+rVV10 can choose the wrong magnetic order, or give one to a crystal that really has none."], "values": {"electronic_permittivity": 6.86, "refractive_index": 2.62, "principal_refractive_indices": [2.178, 2.815, 2.815], "birefringence": 0.637, "reflectance_below_the_gap": 0.2, "electronic_polarisability_Å3_per_formula_unit": 14.9, "electronic_permittivity_tensor": [[7.92, 0, 0], [0, 7.92, 0], [0, 0, 4.74]], "born_charges_e": [{"site": "Cr", "mean": 1.84, "tensor": [[2.3, -0.01, 0], [0.01, 2.3, 0], [0, 0, 0.91]]}, {"site": "Si", "mean": 2.15, "tensor": [[2.86, 0.01, 0], [-0.01, 2.86, 0], [0, 0, 0.74]]}, {"site": "S", "mean": -1.33, "tensor": [[-1.63, 0.14, 0.27], [0.15, -1.81, -0.37], [0.16, -0.17, -0.55]]}]}, "structure": {"cell": {"a": 5.894, "c": 18.845}, "sites": [["Cr", "6c", 0, 0, 0.1663], ["Si", "6c", 0, 0, 0.4414], ["S", "18f", 0.0014, 0.356, 0.4179]], "relaxed_in": "r²SCAN+rVV10", "starting_structure": "a guess, made by putting other elements into another crystal's structure, and relaxing or resizing it with learned potentials"}, "ground_state": {"method": "r²SCAN+rVV10", "program": "dft", "energy_above_hull_meV_per_atom": 25, "magnetic_order": "antiferromagnetic"}, "run_times": {"this_property": ["HSE06 single point (10 atoms, 25 k-points, spin-polarised): 10 s on 16 vCPUs (AMD EPYC).", "HSE06 DFPT permittivity and Born charges with their ground state (10 atoms, 25 k-points, further k-points of its own for the field's response, spin-polarised): 8.7 min on 16 vCPUs (Intel Xeon).", "Together these used 2.4 vCPU-hours."]}}